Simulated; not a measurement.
{"material": "amorphous Zr₀.₉Dy₀.₁O₁.₉₅ on 4H-SiC", "family": "amorphous insulators on GaN and silicon carbide", "design": {"channel": "4H-SiC", "host": "Zr", "guest": "Dy", "share": 0.1, "nitrogen": 0}, "what": "one periodic stack of amorphous Zr₀.₉Dy₀.₁O₁.₉₅ and 4H-SiC(0001), with two interfaces", "formula": "Dy4Zr31C120H24O80Si120", "method": "Quenched from the melt with the learned potential PET-MAD, and partly relaxed in r²SCAN (our DFT code) with the channel's inner planes held. The barriers use this stack's line-up, HSE06 edges for the channel, and dielectric-dependent PBE0 edges for the vibrating glass. The channel is two mirrored halves, whose backs are capped with hydrogen and face each other across a gap.", "check_against_measurements": {"summary": "Barriers for holes were compared with 18 photoemission values from three groups, mostly of simple oxides on GaN. A change of insulator within one group's values was 0.63 eV off, against 1.03 eV for predicting no change, but among the metal oxides alone it was hardly better than predicting no change. Barriers for electrons failed the same check (1.6 eV off, no better than no change), and oxynitrides, the interface's own dipole and the other properties are unchecked.", "properties": {"barrier for holes": {"bar": "missed, with an error in a change of 0.63 eV, where 0.5 was allowed and predicting no change gives 1.03", "least_change_taken_as_resolved": "0.65 eV"}}, "failed": {"barrier for electrons": "an error in a change of 1.63 eV, against a bar of 0.50 and 1.60 for predicting no change"}}, "known_limit": "Against 12 measured cases on GaN and SiC, ten of this method's conduction edges were within about 0.8 eV, as often high as low. MgO's was about 3 eV too low, and that of an oxide of Al and Ti 1.5 eV too high. So a change in the barrier for electrons between insulators was no better than predicting none. Where our DFT code holds a lanthanide's 4f shell in the core, it uses pslibrary's PAW files with an added f projector. That projector was set by agreement with VASP, so a repeat in VASP isn't wholly independent.", "caveats": ["The learned potential treated Dy as Y. DFT has Dy with its 4f shell in the core, so the edges leave out any 4f levels.", "By our own rule, a cell is partly crystallised if its cations' strongest Bragg peak is over half a perfect crystal's. Glassy ones have 0.15 to 0.4 of it, and some lie between.", "The hybrid's gaps of these glasses can miss those of real films by about 2 eV either way. Silica's is 9.9 eV against a measured 8.9 (Afanas'ev and Stesmans, 2000), and MgO's barriers on GaN are 2.3 eV for holes and 0.1 for electrons, against a measured 1.2 and 2.8 (Supardan and colleagues, 2019)."], "quench_ps": 13.8, "partly_crystallised": false, "strongest_bragg_peak_of_the_cations": 0.371, "barriers_ev": {"electrons": -0.079, "holes": 2.44}, "r2scan_gap_at_one_k_point_ev": 2.253, "largest_force_left_ev_angstrom": 0.095, "structure_from_learned_potential": {"lattice_angstrom": [[9.228, 5.328, 0.0], [-9.228, 5.328, 0.0], [0.0, 0.0, 44.336]], "sites_fractional": [["Si", 0.9974, 0.4958, 0.6189], ["Si", 0.1643, 0.8317, 0.6184], ["Si", 0.9986, 0.9998, 0.6177], ["Si", 0.1655, 0.3334, 0.6198], ["Si", 0.3335, 0.6669, 0.6185], ["Si", 0.3309, 0.1675, 0.6185], ["Si", 0.4979, 0.4991, 0.6176], ["Si", 0.6668, 0.8331, 0.6172], ["Si", 0.4997, 0.0008, 0.6167], ["Si", 0.668, 0.3354, 0.6182], ["Si", 0.8338, 0.6693, 0.6174], ["Si", 0.832, 0.1626, 0.6169], ["C", 0.1641, 0.665, 0.6046], ["C", 0.3308, 0.0, 0.6044], ["C", 0.1651, 0.1673, 0.6044], ["C", 0.3315, 0.4986, 0.6043], ["C", 0.4999, 0.8336, 0.6037], ["C", 0.4987, 0.332, 0.6042], ["C", 0.6647, 0.665, 0.6035], ["C", 0.8334, 0.9984, 0.6029], ["C", 0.6673, 0.1682, 0.6038], ["C", 0.8345, 0.5014, 0.604], ["C", 0.0004, 0.8347, 0.6037], ["C", 0.9996, 0.3317, 0.6043], ["Si", 0.1658, 0.6662, 0.5618], ["Si", 0.3325, 1.0, 0.5615], ["Si", 0.1663, 0.167, 0.5616], ["Si", 0.3327, 0.4995, 0.5617], ["Si", 0.4999, 0.8331, 0.5613], ["Si", 0.4996, 0.3329, 0.5615], ["Si", 0.666, 0.6661, 0.5612], ["Si", 0.8336, 0.9998, 0.5609], ["Si", 0.667, 0.1673, 0.5613], ["Si", 0.8338, 0.5003, 0.5615], ["Si", 0.0002, 0.8336, 0.5613], ["Si", 0.0004, 0.3334, 0.5616], ["C", 0.1667, 0.5, 0.5472], ["C", 0.3333, 0.8333, 0.5472], ["C", 0.1667, 1.0, 0.5472], ["C", 0.3333, 0.3333, 0.5472], ["C", 0.5, 0.6667, 0.5472], ["C", 0.5, 0.1667, 0.5472], ["C", 0.6667, 0.5, 0.5472], ["C", 0.8333, 0.8333, 0.5472], ["C", 0.6667, 1.0, 0.5472], ["C", 0.8333, 0.3333, 0.5472], ["C", 0.0, 0.6667, 0.5472], ["C", 0.0, 0.1667, 0.5472], ["Si", 0.1667, 0.5, 0.5045], ["Si", 0.3333, 0.8333, 0.5045], ["Si", 0.1667, 1.0, 0.5045], ["Si", 0.3333, 0.3333, 0.5045], ["Si", 0.5, 0.6667, 0.5045], ["Si", 0.5, 0.1667, 0.5045], ["Si", 0.6667, 0.5, 0.5045], ["Si", 0.8333, 0.8333, 0.5045], ["Si", 0.6667, 1.0, 0.5045], ["Si", 0.8333, 0.3333, 0.5045], ["Si", 0.0, 0.6667, 0.5045], ["Si", 0.0, 0.1667, 0.5045], ["C", 0.1667, 0.6667, 0.4903], ["C", 0.3333, 0.0, 0.4903], ["C", 0.1667, 0.1667, 0.4903], ["C", 0.3333, 0.5, 0.4903], ["C", 0.5, 0.8333, 0.4903], ["C", 0.5, 0.3333, 0.4903], ["C", 0.6667, 0.6667, 0.4903], ["C", 0.8333, 0.0, 0.4903], ["C", 0.6667, 0.1667, 0.4903], ["C", 0.8333, 0.5, 0.4903], ["C", 0.0, 0.8333, 0.4903], ["C", 0.0, 0.3333, 0.4903], ["Si", 0.1667, 0.6667, 0.4477], ["Si", 0.3333, 0.0, 0.4477], ["Si", 0.1667, 0.1667, 0.4477], ["Si", 0.3333, 0.5, 0.4477], ["Si", 0.5, 0.8333, 0.4477], ["Si", 0.5, 0.3333, 0.4477], ["Si", 0.6667, 0.6667, 0.4477], ["Si", 0.8333, 0.0, 0.4477], ["Si", 0.6667, 0.1667, 0.4477], ["Si", 0.8333, 0.5, 0.4477], ["Si", 0.0, 0.8333, 0.4477], ["Si", 0.0, 0.3333, 0.4477], ["C", 1.0, 0.5, 0.4337], ["C", 0.1667, 0.8333, 0.4337], ["C", 0.0, 0.0, 0.4337], ["C", 0.1667, 0.3333, 0.4337], ["C", 0.3333, 0.6667, 0.4337], ["C", 0.3333, 0.1667, 0.4337], ["C", 0.5, 0.5, 0.4337], ["C", 0.6667, 0.8333, 0.4337], ["C", 0.5, 1.0, 0.4337], ["C", 0.6667, 0.3333, 0.4337], ["C", 0.8333, 0.6667, 0.4337], ["C", 0.8333, 0.1667, 0.4337], ["Si", 1.0, 0.5, 0.3909], ["Si", 0.1667, 0.8333, 0.3909], ["Si", 0.0, 0.0, 0.3909], ["Si", 0.1667, 0.3333, 0.3909], ["Si", 0.3333, 0.6667, 0.3909], ["Si", 0.3333, 0.1667, 0.3909], ["Si", 0.5, 0.5, 0.3909], ["Si", 0.6667, 0.8333, 0.3909], ["Si", 0.5, 1.0, 0.3909], ["Si", 0.6667, 0.3333, 0.3909], ["Si", 0.8333, 0.6667, 0.3909], ["Si", 0.8333, 0.1667, 0.3909], ["C", 0.1667, 0.6667, 0.3767], ["C", 0.3333, 0.0, 0.3767], ["C", 0.1667, 0.1667, 0.3767], ["C", 0.3333, 0.5, 0.3767], ["C", 0.5, 0.8333, 0.3767], ["C", 0.5, 0.3333, 0.3767], ["C", 0.6667, 0.6667, 0.3767], ["C", 0.8333, 0.0, 0.3767], ["C", 0.6667, 0.1667, 0.3767], ["C", 0.8333, 0.5, 0.3767], ["C", 0.0, 0.8333, 0.3767], ["C", 0.0, 0.3333, 0.3767], ["H", 0.1667, 0.6667, 0.3526], ["H", 0.3333, 0.0, 0.3526], ["H", 0.1667, 0.1667, 0.3526], ["H", 0.3333, 0.5, 0.3526], ["H", 0.5, 0.8333, 0.3526], ["H", 0.5, 0.3333, 0.3526], ["H", 0.6667, 0.6667, 0.3526], ["H", 0.8333, 0.0, 0.3526], ["H", 0.6667, 0.1667, 0.3526], ["H", 0.8333, 0.5, 0.3526], ["H", 0.0, 0.8333, 0.3526], ["H", 0.0, 0.3333, 0.3526], ["Si", 0.9966, 0.5018, 0.9979], ["Si", 0.168, 0.8352, 0.0009], ["Si", 0.9997, 0.0033, 0.0014], ["Si", 0.1686, 0.3359, 0.0006], ["Si", 0.3331, 0.6683, 0.9991], ["Si", 0.3346, 0.1694, 0.0001], ["Si", 0.5007, 0.5046, 0.9992], ["Si", 0.6666, 0.8341, 0.998], ["Si", 0.5022, 0.0026, 0.9987], ["Si", 0.667, 0.3371, 0.999], ["Si", 0.8329, 0.6685, 0.0012], ["Si", 0.8355, 0.1686, 0.9993], ["C", 0.1655, 0.6666, 0.0133], ["C", 0.3362, 0.0024, 0.0139], ["C", 0.1685, 0.1685, 0.0148], ["C", 0.335, 0.5041, 0.014], ["C", 0.5009, 0.8357, 0.0129], ["C", 0.5003, 0.3366, 0.0134], ["C", 0.6665, 0.6702, 0.014], ["C", 0.831, 0.0002, 0.0138], ["C", 0.6673, 0.1689, 0.0129], ["C", 0.8324, 0.5007, 0.0142], ["C", 0.0016, 0.8357, 0.0146], ["C", 0.9996, 0.3363, 0.0133], ["Si", 0.1662, 0.666, 0.0563], ["Si", 0.3342, 0.0004, 0.0567], ["Si", 0.1673, 0.167, 0.057], ["Si", 0.3339, 0.5011, 0.0565], ["Si", 0.5004, 0.8339, 0.0561], ["Si", 0.5001, 0.3342, 0.0564], ["Si", 0.6663, 0.6675, 0.0566], ["Si", 0.8323, 0.9997, 0.0566], ["Si", 0.6667, 0.167, 0.0562], ["Si", 0.8331, 0.4996, 0.0566], ["Si", 0.0004, 0.8337, 0.057], ["Si", 0.9996, 0.3341, 0.0562], ["C", 0.1667, 0.5, 0.0709], ["C", 0.3333, 0.8333, 0.0709], ["C", 0.1667, 1.0, 0.0709], ["C", 0.3333, 0.3333, 0.0709], ["C", 0.5, 0.6667, 0.0709], ["C", 0.5, 0.1667, 0.0709], ["C", 0.6667, 0.5, 0.0709], ["C", 0.8333, 0.8333, 0.0709], ["C", 0.6667, 1.0, 0.0709], ["C", 0.8333, 0.3333, 0.0709], ["C", 0.0, 0.6667, 0.0709], ["C", 0.0, 0.1667, 0.0709], ["Si", 0.1667, 0.5, 0.1136], ["Si", 0.3333, 0.8333, 0.1136], ["Si", 0.1667, 1.0, 0.1136], ["Si", 0.3333, 0.3333, 0.1136], ["Si", 0.5, 0.6667, 0.1136], ["Si", 0.5, 0.1667, 0.1136], ["Si", 0.6667, 0.5, 0.1136], ["Si", 0.8333, 0.8333, 0.1136], ["Si", 0.6667, 1.0, 0.1136], ["Si", 0.8333, 0.3333, 0.1136], ["Si", 0.0, 0.6667, 0.1136], ["Si", 0.0, 0.1667, 0.1136], ["C", 0.1667, 0.6667, 0.1278], ["C", 0.3333, 0.0, 0.1278], ["C", 0.1667, 0.1667, 0.1278], ["C", 0.3333, 0.5, 0.1278], ["C", 0.5, 0.8333, 0.1278], ["C", 0.5, 0.3333, 0.1278], ["C", 0.6667, 0.6667, 0.1278], ["C", 0.8333, 0.0, 0.1278], ["C", 0.6667, 0.1667, 0.1278], ["C", 0.8333, 0.5, 0.1278], ["C", 0.0, 0.8333, 0.1278], ["C", 0.0, 0.3333, 0.1278], ["Si", 0.1667, 0.6667, 0.1704], ["Si", 0.3333, 0.0, 0.1704], ["Si", 0.1667, 0.1667, 0.1704], ["Si", 0.3333, 0.5, 0.1704], ["Si", 0.5, 0.8333, 0.1704], ["Si", 0.5, 0.3333, 0.1704], ["Si", 0.6667, 0.6667, 0.1704], ["Si", 0.8333, 0.0, 0.1704], ["Si", 0.6667, 0.1667, 0.1704], ["Si", 0.8333, 0.5, 0.1704], ["Si", 0.0, 0.8333, 0.1704], ["Si", 0.0, 0.3333, 0.1704], ["C", 1.0, 0.5, 0.1845], ["C", 0.1667, 0.8333, 0.1845], ["C", 0.0, 0.0, 0.1845], ["C", 0.1667, 0.3333, 0.1845], ["C", 0.3333, 0.6667, 0.1845], ["C", 0.3333, 0.1667, 0.1845], ["C", 0.5, 0.5, 0.1845], ["C", 0.6667, 0.8333, 0.1845], ["C", 0.5, 1.0, 0.1845], ["C", 0.6667, 0.3333, 0.1845], ["C", 0.8333, 0.6667, 0.1845], ["C", 0.8333, 0.1667, 0.1845], ["Si", 1.0, 0.5, 0.2272], ["Si", 0.1667, 0.8333, 0.2272], ["Si", 0.0, 0.0, 0.2272], ["Si", 0.1667, 0.3333, 0.2272], ["Si", 0.3333, 0.6667, 0.2272], ["Si", 0.3333, 0.1667, 0.2272], ["Si", 0.5, 0.5, 0.2272], ["Si", 0.6667, 0.8333, 0.2272], ["Si", 0.5, 1.0, 0.2272], ["Si", 0.6667, 0.3333, 0.2272], ["Si", 0.8333, 0.6667, 0.2272], ["Si", 0.8333, 0.1667, 0.2272], ["C", 0.1667, 0.6667, 0.2414], ["C", 0.3333, 0.0, 0.2414], ["C", 0.1667, 0.1667, 0.2414], ["C", 0.3333, 0.5, 0.2414], ["C", 0.5, 0.8333, 0.2414], ["C", 0.5, 0.3333, 0.2414], ["C", 0.6667, 0.6667, 0.2414], ["C", 0.8333, 0.0, 0.2414], ["C", 0.6667, 0.1667, 0.2414], ["C", 0.8333, 0.5, 0.2414], ["C", 0.0, 0.8333, 0.2414], ["C", 0.0, 0.3333, 0.2414], ["H", 0.1667, 0.6667, 0.2655], ["H", 0.3333, 0.0, 0.2655], ["H", 0.1667, 0.1667, 0.2655], ["H", 0.3333, 0.5, 0.2655], ["H", 0.5, 0.8333, 0.2655], ["H", 0.5, 0.3333, 0.2655], ["H", 0.6667, 0.6667, 0.2655], ["H", 0.8333, 0.0, 0.2655], ["H", 0.6667, 0.1667, 0.2655], ["H", 0.8333, 0.5, 0.2655], ["H", 0.0, 0.8333, 0.2655], ["H", 0.0, 0.3333, 0.2655], ["O", 0.1622, 0.152, 0.9082], ["O", 0.893, 0.2307, 0.8316], ["O", 0.3259, 0.6974, 0.7653], ["O", 0.9368, 0.4775, 0.8432], ["O", 0.5006, 0.8325, 0.9094], ["Zr", 0.9195, 0.696, 0.7414], ["O", 0.5027, 0.0095, 0.6532], ["O", 0.9947, 0.48, 0.6563], ["O", 0.1288, 0.6882, 0.9115], ["O", 0.5468, 0.6373, 0.872], ["O", 0.6613, 0.9346, 0.7094], ["O", 0.6838, 0.8412, 0.6535], ["Zr", 0.6536, 0.4961, 0.8675], ["Zr", 0.3183, 0.8834, 0.7496], ["O", 0.7873, 0.8799, 0.8397], ["Dy", 0.1785, 0.658, 0.6859], ["Zr", 0.295, 0.1812, 0.872], ["O", 0.4966, 0.4897, 0.6552], ["O", 0.3436, 0.4868, 0.9098], ["O", 0.6975, 0.7073, 0.709], ["Zr", 0.5329, 0.7212, 0.7312], ["O", 0.5038, 0.0041, 0.9601], ["O", 0.1847, 0.9582, 0.7662], ["Zr", 0.5138, 0.1965, 0.9315], ["O", 0.3202, 0.697, 0.8591], ["Zr", 0.3339, 0.3564, 0.688], ["Zr", 0.8681, 0.4061, 0.8032], ["O", 0.8373, 0.4502, 0.896], ["O", 0.5144, 0.3612, 0.7075], ["Zr", 0.324, 0.8197, 0.9322], ["O", 0.9346, 0.1263, 0.7729], ["O", 0.5302, 0.5944, 0.7691], ["O", 0.6604, 0.8333, 0.9599], ["O", 0.6725, 0.3216, 0.8396], ["O", 0.5069, 0.5199, 0.9625], ["Zr", 0.7105, 0.7707, 0.7995], ["O", 0.7517, 0.8889, 0.8986], ["O", 0.8846, 0.8198, 0.7722], ["O", 0.6949, 0.5875, 0.9108], ["O", 0.8338, 0.1523, 0.6537], ["O", 0.9986, 0.9943, 0.6555], ["O", 0.1589, 0.8333, 0.656], ["Zr", 0.144, 0.9994, 0.9376], ["Dy", 0.2028, 0.4672, 0.752], ["O", 0.8302, 0.6758, 0.6541], ["O", 0.5321, 0.7855, 0.819], ["Dy", 0.1021, 0.3232, 0.9218], ["O", 0.7341, 0.2192, 0.7113], ["O", 0.3795, 0.9318, 0.7971], ["O", 0.6508, 0.5753, 0.8188], ["O", 0.6759, 0.3536, 0.6549], ["O", 0.1778, 0.8446, 0.9634], ["O", 0.3957, 0.7989, 0.7124], ["Zr", 0.5275, 0.0144, 0.6964], ["O", 0.2873, 0.4947, 0.8147], ["Zr", 0.3174, 0.4962, 0.8652], ["Zr", 0.5533, 0.1335, 0.8167], ["Zr", 0.9238, 0.2936, 0.6877], ["O", 0.8306, 0.5193, 0.7714], ["Zr", 0.0879, 0.6274, 0.8678], ["O", 0.0037, 0.0089, 0.9648], ["O", 0.5279, 0.0547, 0.7438], ["O", 0.3664, 0.1051, 0.8362], ["O", 0.5031, 0.2829, 0.7852], ["O", 0.3249, 0.9889, 0.7065], ["O", 0.0412, 0.4123, 0.7865], ["O", 0.1736, 0.2669, 0.8538], ["O", 0.6584, 0.3338, 0.9618], ["Zr", 0.3248, 0.7138, 0.8115], ["Zr", 0.0717, 0.2529, 0.813], ["O", 0.8884, 0.1733, 0.9005], ["Zr", 0.5504, 0.6443, 0.9268], ["Zr", 0.8229, 0.9132, 0.6877], ["Zr", 0.1698, 0.0012, 0.6846], ["O", 0.6173, 0.047, 0.8494], ["O", 0.2033, 0.1751, 0.7131], ["Zr", 0.8146, 0.2702, 0.8725], ["O", 0.1736, 0.3362, 0.9648], ["O", 0.9902, 0.8983, 0.7138], ["Zr", 0.9042, 0.603, 0.9309], ["O", 0.1144, 0.9675, 0.8582], ["O", 0.8343, 0.1589, 0.9622], ["O", 0.4954, 0.2989, 0.8945], ["O", 0.3369, 0.1593, 0.9626], ["O", 0.3684, 0.5234, 0.7146], ["O", 0.984, 0.5092, 0.9608], ["O", 0.6562, 0.8778, 0.7647], ["Zr", 0.7163, 0.0229, 0.9294], ["O", 0.2299, 0.2934, 0.7717], ["O", 0.6436, 0.1453, 0.9075], ["Zr", 0.4524, 0.4275, 0.7999], ["Zr", 0.189, 0.95, 0.8151], ["O", 0.3312, 0.6675, 0.6545], ["Zr", 0.7568, 0.0819, 0.7487], ["Zr", 0.9107, 0.8606, 0.8757], ["O", 0.1128, 0.7249, 0.7312], ["Zr", 0.6829, 0.5144, 0.6808], ["O", 0.1062, 0.4518, 0.879], ["O", 0.3257, 0.0074, 0.913], ["O", 0.7191, 0.2131, 0.7817], ["O", 0.3155, 0.1694, 0.6561], ["O", 0.0785, 0.4482, 0.7122], ["O", 0.9216, 0.1214, 0.7133], ["Dy", 0.6392, 0.3255, 0.7441], ["O", 0.1439, 0.7394, 0.8243], ["O", 0.8128, 0.5224, 0.7138], ["O", 0.1691, 0.3327, 0.6571], ["O", 0.8329, 0.668, 0.9648], ["Zr", 0.5964, 0.8511, 0.8639], ["O", 0.8701, 0.6725, 0.8612], ["O", 0.0955, 0.071, 0.8045], ["Zr", 0.0838, 0.0767, 0.7553], ["O", 0.3363, 0.6827, 0.9618], ["O", 0.9858, 0.8239, 0.9152], ["O", 0.4342, 0.3853, 0.8473]]}, "structure_after_r2scan": {"lattice_angstrom": [[9.228, 5.328, 0.0], [-9.228, 5.328, 0.0], [0.0, 0.0, 44.336]], "sites_fractional": [["Si", 0.9984, 0.4949, 0.6193], ["Si", 0.165, 0.8303, 0.6184], ["Si", 0.9999, 0.9987, 0.6177], ["Si", 0.1656, 0.3318, 0.6201], ["Si", 0.3349, 0.6659, 0.6188], ["Si", 0.3321, 0.1668, 0.6184], ["Si", 0.4994, 0.4984, 0.6179], ["Si", 0.6675, 0.8327, 0.6176], ["Si", 0.4999, 0.9998, 0.6169], ["Si", 0.6685, 0.334, 0.618], ["Si", 0.8343, 0.6689, 0.6177], ["Si", 0.8314, 0.1617, 0.6168], ["C", 0.1654, 0.664, 0.6049], ["C", 0.3313, 0.9992, 0.6045], ["C", 0.1659, 0.1666, 0.6046], ["C", 0.3324, 0.4975, 0.6048], ["C", 0.5005, 0.8328, 0.604], ["C", 0.4997, 0.3315, 0.6043], ["C", 0.6654, 0.6647, 0.6038], ["C", 0.8343, 0.9978, 0.6032], ["C", 0.667, 0.1669, 0.6037], ["C", 0.8353, 0.5011, 0.6044], ["C", 0.001, 0.8334, 0.6039], ["C", 0.9999, 0.3307, 0.6045], ["Si", 0.166, 0.666, 0.5619], ["Si", 0.3325, 0.9998, 0.5615], ["Si", 0.1663, 0.1669, 0.5616], ["Si", 0.3329, 0.4992, 0.5618], ["Si", 0.5, 0.8329, 0.5614], ["Si", 0.4997, 0.3328, 0.5615], ["Si", 0.666, 0.666, 0.5613], ["Si", 0.8337, 0.9995, 0.561], ["Si", 0.6668, 0.167, 0.5612], ["Si", 0.8341, 0.5003, 0.5616], ["Si", 0.0002, 0.8333, 0.5613], ["Si", 0.0005, 0.3331, 0.5617], ["C", 0.1667, 0.5, 0.5472], ["C", 0.3333, 0.8333, 0.5472], ["C", 0.1667, 1.0, 0.5472], ["C", 0.3333, 0.3333, 0.5472], ["C", 0.5, 0.6667, 0.5472], ["C", 0.5, 0.1667, 0.5472], ["C", 0.6667, 0.5, 0.5472], ["C", 0.8333, 0.8333, 0.5472], ["C", 0.6667, 1.0, 0.5472], ["C", 0.8333, 0.3333, 0.5472], ["C", 0.0, 0.6667, 0.5472], ["C", 0.0, 0.1667, 0.5472], ["Si", 0.1667, 0.5, 0.5045], ["Si", 0.3333, 0.8333, 0.5045], ["Si", 0.1667, 1.0, 0.5045], ["Si", 0.3333, 0.3333, 0.5045], ["Si", 0.5, 0.6667, 0.5045], ["Si", 0.5, 0.1667, 0.5045], ["Si", 0.6667, 0.5, 0.5045], ["Si", 0.8333, 0.8333, 0.5045], ["Si", 0.6667, 1.0, 0.5045], ["Si", 0.8333, 0.3333, 0.5045], ["Si", 0.0, 0.6667, 0.5045], ["Si", 0.0, 0.1667, 0.5045], ["C", 0.1667, 0.6667, 0.4903], ["C", 0.3333, 0.0, 0.4903], ["C", 0.1667, 0.1667, 0.4903], ["C", 0.3333, 0.5, 0.4903], ["C", 0.5, 0.8333, 0.4903], ["C", 0.5, 0.3333, 0.4903], ["C", 0.6667, 0.6667, 0.4903], ["C", 0.8333, 0.0, 0.4903], ["C", 0.6667, 0.1667, 0.4903], ["C", 0.8333, 0.5, 0.4903], ["C", 0.0, 0.8333, 0.4903], ["C", 0.0, 0.3333, 0.4903], ["Si", 0.1667, 0.6667, 0.4477], ["Si", 0.3333, 0.0, 0.4477], ["Si", 0.1667, 0.1667, 0.4477], ["Si", 0.3333, 0.5, 0.4477], ["Si", 0.5, 0.8333, 0.4477], ["Si", 0.5, 0.3333, 0.4477], ["Si", 0.6667, 0.6667, 0.4477], ["Si", 0.8333, 0.0, 0.4477], ["Si", 0.6667, 0.1667, 0.4477], ["Si", 0.8333, 0.5, 0.4477], ["Si", 0.0, 0.8333, 0.4477], ["Si", 0.0, 0.3333, 0.4477], ["C", 1.0, 0.5, 0.4337], ["C", 0.1667, 0.8333, 0.4337], ["C", 0.0, 0.0, 0.4337], ["C", 0.1667, 0.3333, 0.4337], ["C", 0.3333, 0.6667, 0.4337], ["C", 0.3333, 0.1667, 0.4337], ["C", 0.5, 0.5, 0.4337], ["C", 0.6667, 0.8333, 0.4337], ["C", 0.5, 1.0, 0.4337], ["C", 0.6667, 0.3333, 0.4337], ["C", 0.8333, 0.6667, 0.4337], ["C", 0.8333, 0.1667, 0.4337], ["Si", 1.0, 0.5, 0.3909], ["Si", 0.1667, 0.8333, 0.3909], ["Si", 0.0, 0.0, 0.3909], ["Si", 0.1667, 0.3333, 0.3909], ["Si", 0.3333, 0.6667, 0.3909], ["Si", 0.3333, 0.1667, 0.3909], ["Si", 0.5, 0.5, 0.3909], ["Si", 0.6667, 0.8333, 0.3909], ["Si", 0.5, 1.0, 0.3909], ["Si", 0.6667, 0.3333, 0.3909], ["Si", 0.8333, 0.6667, 0.3909], ["Si", 0.8333, 0.1667, 0.3909], ["C", 0.1667, 0.6667, 0.3767], ["C", 0.3333, 0.0, 0.3767], ["C", 0.1667, 0.1667, 0.3767], ["C", 0.3333, 0.5, 0.3767], ["C", 0.5, 0.8333, 0.3767], ["C", 0.5, 0.3333, 0.3767], ["C", 0.6667, 0.6667, 0.3767], ["C", 0.8333, 0.0, 0.3767], ["C", 0.6667, 0.1667, 0.3767], ["C", 0.8333, 0.5, 0.3767], ["C", 0.0, 0.8333, 0.3767], ["C", 0.0, 0.3333, 0.3767], ["H", 0.1667, 0.6667, 0.3526], ["H", 0.3333, 0.0, 0.3526], ["H", 0.1667, 0.1667, 0.3526], ["H", 0.3333, 0.5, 0.3526], ["H", 0.5, 0.8333, 0.3526], ["H", 0.5, 0.3333, 0.3526], ["H", 0.6667, 0.6667, 0.3526], ["H", 0.8333, 0.0, 0.3526], ["H", 0.6667, 0.1667, 0.3526], ["H", 0.8333, 0.5, 0.3526], ["H", 0.0, 0.8333, 0.3526], ["H", 0.0, 0.3333, 0.3526], ["Si", 0.9954, 0.5004, 0.9981], ["Si", 0.1677, 0.8335, 0.0012], ["Si", 0.9997, 0.0021, 0.0015], ["Si", 0.1668, 0.3346, 0.0003], ["Si", 0.3321, 0.6665, 0.9996], ["Si", 0.334, 0.1679, 0.0004], ["Si", 0.4999, 0.5029, 0.9999], ["Si", 0.6662, 0.8323, 0.9986], ["Si", 0.5011, 0.0004, 0.9992], ["Si", 0.6661, 0.335, 0.9996], ["Si", 0.8324, 0.6667, 0.0012], ["Si", 0.834, 0.1664, 0.9998], ["C", 0.1648, 0.6651, 0.0135], ["C", 0.3353, 0.001, 0.0141], ["C", 0.168, 0.168, 0.0146], ["C", 0.3335, 0.502, 0.0141], ["C", 0.5003, 0.8339, 0.0132], ["C", 0.4996, 0.3351, 0.0136], ["C", 0.6665, 0.6685, 0.0142], ["C", 0.8312, 0.9989, 0.014], ["C", 0.6665, 0.1672, 0.0133], ["C", 0.8316, 0.4994, 0.0143], ["C", 0.0009, 0.8343, 0.0145], ["C", 0.9986, 0.335, 0.0133], ["Si", 0.1659, 0.6657, 0.0564], ["Si", 0.334, 0.0002, 0.0568], ["Si", 0.1672, 0.167, 0.0569], ["Si", 0.3334, 0.5006, 0.0566], ["Si", 0.5003, 0.8335, 0.0563], ["Si", 0.4998, 0.3338, 0.0565], ["Si", 0.6664, 0.6673, 0.0567], ["Si", 0.8324, 0.9993, 0.0566], ["Si", 0.6665, 0.1666, 0.0563], ["Si", 0.833, 0.4994, 0.0567], ["Si", 0.0002, 0.8334, 0.0569], ["Si", 0.9994, 0.3339, 0.0562], ["C", 0.1667, 0.5, 0.0709], ["C", 0.3333, 0.8333, 0.0709], ["C", 0.1667, 1.0, 0.0709], ["C", 0.3333, 0.3333, 0.0709], ["C", 0.5, 0.6667, 0.0709], ["C", 0.5, 0.1667, 0.0709], ["C", 0.6667, 0.5, 0.0709], ["C", 0.8333, 0.8333, 0.0709], ["C", 0.6667, 1.0, 0.0709], ["C", 0.8333, 0.3333, 0.0709], ["C", 0.0, 0.6667, 0.0709], ["C", 0.0, 0.1667, 0.0709], ["Si", 0.1667, 0.5, 0.1136], ["Si", 0.3333, 0.8333, 0.1136], ["Si", 0.1667, 1.0, 0.1136], ["Si", 0.3333, 0.3333, 0.1136], ["Si", 0.5, 0.6667, 0.1136], ["Si", 0.5, 0.1667, 0.1136], ["Si", 0.6667, 0.5, 0.1136], ["Si", 0.8333, 0.8333, 0.1136], ["Si", 0.6667, 1.0, 0.1136], ["Si", 0.8333, 0.3333, 0.1136], ["Si", 0.0, 0.6667, 0.1136], ["Si", 0.0, 0.1667, 0.1136], ["C", 0.1667, 0.6667, 0.1278], ["C", 0.3333, 0.0, 0.1278], ["C", 0.1667, 0.1667, 0.1278], ["C", 0.3333, 0.5, 0.1278], ["C", 0.5, 0.8333, 0.1278], ["C", 0.5, 0.3333, 0.1278], ["C", 0.6667, 0.6667, 0.1278], ["C", 0.8333, 0.0, 0.1278], ["C", 0.6667, 0.1667, 0.1278], ["C", 0.8333, 0.5, 0.1278], ["C", 0.0, 0.8333, 0.1278], ["C", 0.0, 0.3333, 0.1278], ["Si", 0.1667, 0.6667, 0.1704], ["Si", 0.3333, 0.0, 0.1704], ["Si", 0.1667, 0.1667, 0.1704], ["Si", 0.3333, 0.5, 0.1704], ["Si", 0.5, 0.8333, 0.1704], ["Si", 0.5, 0.3333, 0.1704], ["Si", 0.6667, 0.6667, 0.1704], ["Si", 0.8333, 0.0, 0.1704], ["Si", 0.6667, 0.1667, 0.1704], ["Si", 0.8333, 0.5, 0.1704], ["Si", 0.0, 0.8333, 0.1704], ["Si", 0.0, 0.3333, 0.1704], ["C", 1.0, 0.5, 0.1845], ["C", 0.1667, 0.8333, 0.1845], ["C", 0.0, 0.0, 0.1845], ["C", 0.1667, 0.3333, 0.1845], ["C", 0.3333, 0.6667, 0.1845], ["C", 0.3333, 0.1667, 0.1845], ["C", 0.5, 0.5, 0.1845], ["C", 0.6667, 0.8333, 0.1845], ["C", 0.5, 1.0, 0.1845], ["C", 0.6667, 0.3333, 0.1845], ["C", 0.8333, 0.6667, 0.1845], ["C", 0.8333, 0.1667, 0.1845], ["Si", 1.0, 0.5, 0.2272], ["Si", 0.1667, 0.8333, 0.2272], ["Si", 0.0, 0.0, 0.2272], ["Si", 0.1667, 0.3333, 0.2272], ["Si", 0.3333, 0.6667, 0.2272], ["Si", 0.3333, 0.1667, 0.2272], ["Si", 0.5, 0.5, 0.2272], ["Si", 0.6667, 0.8333, 0.2272], ["Si", 0.5, 1.0, 0.2272], ["Si", 0.6667, 0.3333, 0.2272], ["Si", 0.8333, 0.6667, 0.2272], ["Si", 0.8333, 0.1667, 0.2272], ["C", 0.1667, 0.6667, 0.2414], ["C", 0.3333, 0.0, 0.2414], ["C", 0.1667, 0.1667, 0.2414], ["C", 0.3333, 0.5, 0.2414], ["C", 0.5, 0.8333, 0.2414], ["C", 0.5, 0.3333, 0.2414], ["C", 0.6667, 0.6667, 0.2414], ["C", 0.8333, 0.0, 0.2414], ["C", 0.6667, 0.1667, 0.2414], ["C", 0.8333, 0.5, 0.2414], ["C", 0.0, 0.8333, 0.2414], ["C", 0.0, 0.3333, 0.2414], ["H", 0.1667, 0.6667, 0.2655], ["H", 0.3333, 0.0, 0.2655], ["H", 0.1667, 0.1667, 0.2655], ["H", 0.3333, 0.5, 0.2655], ["H", 0.5, 0.8333, 0.2655], ["H", 0.5, 0.3333, 0.2655], ["H", 0.6667, 0.6667, 0.2655], ["H", 0.8333, 0.0, 0.2655], ["H", 0.6667, 0.1667, 0.2655], ["H", 0.8333, 0.5, 0.2655], ["H", 0.0, 0.8333, 0.2655], ["H", 0.0, 0.3333, 0.2655], ["O", 0.1611, 0.1415, 0.9073], ["O", 0.9033, 0.2315, 0.8319], ["O", 0.3412, 0.6928, 0.7648], ["O", 0.9363, 0.4741, 0.8455], ["O", 0.5018, 0.8232, 0.9101], ["Zr", 0.9272, 0.6914, 0.742], ["O", 0.5008, 0.006, 0.6534], ["O", 0.9991, 0.4802, 0.6567], ["O", 0.1295, 0.6848, 0.9108], ["O", 0.5539, 0.6344, 0.8723], ["O", 0.6696, 0.9289, 0.7099], ["O", 0.6843, 0.8404, 0.6541], ["Zr", 0.6607, 0.4896, 0.8686], ["Zr", 0.3281, 0.8806, 0.7491], ["O", 0.7934, 0.8743, 0.8403], ["Dy", 0.1823, 0.6568, 0.6857], ["Zr", 0.3007, 0.1743, 0.8715], ["O", 0.5011, 0.4889, 0.6556], ["O", 0.3501, 0.4783, 0.9097], ["O", 0.7044, 0.7017, 0.7099], ["Zr", 0.5409, 0.7172, 0.732], ["O", 0.5017, 0.9996, 0.9606], ["O", 0.1985, 0.9622, 0.7659], ["Zr", 0.5157, 0.1919, 0.9322], ["O", 0.3333, 0.6975, 0.8587], ["Zr", 0.3414, 0.3555, 0.6879], ["Zr", 0.8783, 0.4042, 0.8045], ["O", 0.814, 0.4299, 0.8972], ["O", 0.521, 0.3593, 0.7079], ["Zr", 0.3247, 0.8149, 0.9325], ["O", 0.9522, 0.1393, 0.7714], ["O", 0.5476, 0.5939, 0.7697], ["O", 0.6609, 0.8303, 0.9605], ["O", 0.6751, 0.3136, 0.8395], ["O", 0.5055, 0.5173, 0.9632], ["Zr", 0.7198, 0.7662, 0.8], ["O", 0.7572, 0.888, 0.8988], ["O", 0.8969, 0.8145, 0.7736], ["O", 0.6921, 0.5793, 0.912], ["O", 0.8296, 0.1511, 0.6536], ["O", 0.0032, 0.9928, 0.6557], ["O", 0.1605, 0.83, 0.6561], ["Zr", 0.145, 0.994, 0.9379], ["Dy", 0.2062, 0.4626, 0.752], ["O", 0.831, 0.6774, 0.6547], ["O", 0.542, 0.7841, 0.8189], ["Dy", 0.1106, 0.3162, 0.9202], ["O", 0.7501, 0.2175, 0.712], ["O", 0.3872, 0.926, 0.7966], ["O", 0.6606, 0.5719, 0.8199], ["O", 0.6768, 0.3494, 0.6548], ["O", 0.1791, 0.8414, 0.9636], ["O", 0.4041, 0.7958, 0.7125], ["Zr", 0.538, 0.0097, 0.6959], ["O", 0.3053, 0.4936, 0.8154], ["Zr", 0.3292, 0.494, 0.8648], ["Zr", 0.5599, 0.1297, 0.8155], ["Zr", 0.9396, 0.2871, 0.6869], ["O", 0.8384, 0.5138, 0.7719], ["Zr", 0.1017, 0.6266, 0.8672], ["O", 0.0062, 0.007, 0.9648], ["O", 0.5376, 0.0543, 0.7432], ["O", 0.3716, 0.0987, 0.8353], ["O", 0.5147, 0.2786, 0.7854], ["O", 0.3308, 0.9816, 0.7061], ["O", 0.0616, 0.4252, 0.7896], ["O", 0.1805, 0.2634, 0.8542], ["O", 0.6573, 0.3298, 0.9624], ["Zr", 0.335, 0.7099, 0.8108], ["Zr", 0.0814, 0.2521, 0.8135], ["O", 0.8903, 0.1736, 0.9011], ["Zr", 0.551, 0.6394, 0.9275], ["Zr", 0.8274, 0.9021, 0.6872], ["Zr", 0.1775, 0.9993, 0.6842], ["O", 0.6255, 0.0455, 0.8497], ["O", 0.2134, 0.1742, 0.7132], ["Zr", 0.8062, 0.2584, 0.8728], ["O", 0.1684, 0.3346, 0.9645], ["O", 0.0002, 0.8917, 0.7134], ["Zr", 0.898, 0.5948, 0.9308], ["O", 0.1213, 0.9601, 0.8576], ["O", 0.8292, 0.1529, 0.9629], ["O", 0.4943, 0.2908, 0.8951], ["O", 0.337, 0.157, 0.9628], ["O", 0.3768, 0.5187, 0.7158], ["O", 0.9811, 0.5084, 0.9611], ["O", 0.6703, 0.8781, 0.7651], ["Zr", 0.7181, 0.0173, 0.93], ["O", 0.2432, 0.2941, 0.7721], ["O", 0.6395, 0.1327, 0.9081], ["Zr", 0.4651, 0.425, 0.8001], ["Zr", 0.1939, 0.9446, 0.8143], ["O", 0.3349, 0.6646, 0.655], ["Zr", 0.7676, 0.0799, 0.7483], ["Zr", 0.9186, 0.8608, 0.876], ["O", 0.1213, 0.7178, 0.7332], ["Zr", 0.6888, 0.5092, 0.6808], ["O", 0.1213, 0.4554, 0.8789], ["O", 0.3268, 0.0025, 0.9135], ["O", 0.7312, 0.2108, 0.7818], ["O", 0.3192, 0.1696, 0.6561], ["O", 0.0863, 0.446, 0.7122], ["O", 0.9311, 0.1127, 0.7123], ["Dy", 0.6507, 0.3226, 0.7438], ["O", 0.1532, 0.735, 0.8238], ["O", 0.819, 0.5195, 0.714], ["O", 0.1663, 0.3284, 0.658], ["O", 0.8322, 0.6638, 0.9648], ["Zr", 0.6006, 0.8463, 0.8641], ["O", 0.8737, 0.6687, 0.8638], ["O", 0.1009, 0.069, 0.8044], ["Zr", 0.0984, 0.0806, 0.7551], ["O", 0.3343, 0.6793, 0.9623], ["O", 0.9843, 0.8197, 0.9161], ["O", 0.4421, 0.3789, 0.8475]]}, "definitions": "The barrier for holes is the channel's valence edge less the insulator's, and that for electrons is the insulator's conduction edge less the channel's. By our own rule, the glass's valence edge passes over one filled level for every 20 anions, which in oxides usually puts it 0.2 to 0.7 eV under the highest, and with nitrogen can put it further. Its conduction edge passes over up to as many empty levels that are spread over fewer than ten atoms.", "run_times": ["r²SCAN and HSE06 on the channel's crystal in our DFT code (8 atoms): 8 s on 16 vCPUs (Intel Xeon).", "melt, quench and vibrations of the glass with PET-MAD, 6 runs (103 atoms): 957 to 1,817 s each on 4 vCPUs (AMD EPYC, Intel Xeon).", "r²SCAN relaxation of the glass in our DFT code, 6 runs (103 atoms): 109 to 394 s each on 16 vCPUs (AMD EPYC, Intel Xeon).", "levels of the glass in our DFT code, once with HSE06 and twice with dielectric-dependent PBE0, 6 runs (103 atoms): 258 to 409 s each on 16 vCPUs (AMD EPYC, Intel Xeon).", "melt and quench of the insulator on the channel with PET-MAD, 10 runs (283 atoms): 1,146 to 1,542 s each on 16 vCPUs (AMD EPYC).", "r²SCAN relaxation of the stack in our DFT code, 10 runs (379 atoms): 193 to 1,032 s each on 16 vCPUs (AMD EPYC, Intel Xeon)."]}